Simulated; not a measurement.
{"formula": "Sc3AuN", "space_group": "Pm-3m", "property": "relaxed structure and formation energy", "method": {"name": "r²SCAN", "program": "our DFT code", "known_error": "On compounds other than oxides and halides in our tests, it missed measured formation enthalpies by 0.06 eV per atom and volumes by 1.6% on average. Its competing phases and elements may have used any of our builds. Put on one zero, their energies agreed within 0.13 meV per atom in nine of ten, but about one magnetic run in fifty ended in another state."}, "notes": ["A learned potential took the relaxation's first steps, and DFT finished it. No distortion of lower symmetry was looked for, except any that an order of spins or orbitals brings, so the crystal may be unstable against one.", "The values with spin–orbit coupling rest on a further run, with no atom moved and the spins started along c. All the others leave it out. In our tests on six compounds, our DFT code and VASP differed by 0.01 eV per atom on average in the coupling's effect on the formation energy.", "The hull is built from a list of measured and predicted phases of these elements, in the same method. Most of those were relaxed by a learned potential and then loosely by DFT, which in a few left the potential's cell as it was.", "In our tests the cohesive energies of 22 transition metals missed by 0.4 eV per atom on average, and a compound carries its elements' errors in proportion.", "The states at the Fermi level are averaged over about 0.1 eV.", "The formation energy is relative to hcp Sc (ferromagnetic in r²SCAN, unlike the real metal; the moments lower that metal by about 40 meV per Sc atom), fcc Au and N₂ molecules."], "caution": "Some of these results are doubtful; see the notes after them.", "structure": {"cell": {"a": 4.383}, "sites": [["Sc", "3c", 0, 0.5, 0.5], ["Au", "1a", 0, 0, 0], ["N", "1b", 0.5, 0.5, 0.5]], "relaxed_in": "r²SCAN", "before_relaxation": {"source": "a calculated one from the Open Quantum Materials Database", "space_group": "Pm-3m", "cell": {"a": 4.398}, "sites": [["Sc", "3c", 0, 0.5, 0.5], ["Au", "1a", 0, 0, 0], ["N", "1b", 0.5, 0.5, 0.5]]}}, "values": {"formation_energy_eV_per_atom": -1.288, "energy_above_hull_meV_per_atom": 44, "cohesive_energy_eV_per_atom": 5.35, "band_gap_eV": 0.0, "states_at_fermi_level_per_eV_per_atom": 1.21, "unenhanced_sommerfeld_coefficient_mJ_per_K2_per_mol_of_atoms": 2.85, "density_g_per_cm3": 6.82, "volume_Å3_per_atom": 16.84, "magnetic_order": "ferromagnetic", "kind_of_order_is_decided_in_this_method": false, "net_moment_μB_per_formula_unit": 0.73, "formation_energy_with_spin_orbit_eV_per_atom": -1.312, "band_gap_with_spin_orbit_eV": 0.0, "states_at_fermi_level_with_spin_orbit_per_eV_per_atom": 1.21, "dimensions_of_bonding": 3, "is_polar": false, "nearest_neighbours_Å": {"Sc–N": 2.19, "Sc–Au": 3.1}, "neighbours": {"Sc": "2 N at 2.19 Å (180° apart), 8 Sc at 3.10 Å and 4 Au at 3.10 Å", "Au": "12 Sc at 3.10 Å [cuboctahedron]", "N": "6 Sc at 2.19 Å [NSc₆ octahedron]"}, "lowest_mixture_of_other_formulas": [{"formula": "Sc2Au", "space_group": "Pnma", "share_of_atoms": 0.6, "formation_energy_eV_per_atom": -0.715, "structure_is_from": "the Materials Project"}, {"formula": "ScN", "space_group": "Fm-3m", "share_of_atoms": 0.4, "formation_energy_eV_per_atom": -2.18, "structure_is_from": "the Materials Project"}], "energy_above_that_mixture_meV_per_atom": 13}, "notes_on_the_results": {"notes": ["The crystal lies 44 meV per atom above another structure of this formula, one from OQMD in space group Imma. That structure has a formation energy of −1.332 eV per atom and 16.8 Å³ per atom, and is listed with 10 atoms in its primitive cell. On its own mesh of k-points, that structure's gap is zero in r²SCAN.", "The magnetic order is undecided, since the lowest states are too close to rank with confidence. DFT often gives a metal weak moments that the real one lacks, so this one's may not be real."]}, "run_times": {"relaxation_and_ground_state": ["The learned potential PET-MAD, first guess at the structure, which DFT may not use (5 atoms): 9 s on 4 vCPUs (AMD EPYC).", "Our DFT code, r²SCAN single point, 11 runs: from 7 s (5 atoms, 9×9×9 k-mesh, spin-polarised, light settings) to 99 s (10 atoms, 432 k-points, spin-polarised, light settings) on 4 vCPUs (Intel Xeon), summing to 4.8 min.", "Our DFT code, r²SCAN relaxation (5 atoms, 500 k-points, spin-polarised, 4 steps): 15 s on 4 vCPUs (Intel Xeon).", "Our DFT code, r²SCAN single point with band energies (5 atoms, 11×11×11 k-mesh, bands at 118 k-points, spin-polarised): 18 s on 4 vCPUs (Intel Xeon).", "Our DFT code, r²SCAN single point with density of states (5 atoms, 256 k-points, 2,048-point k-mesh for the density of states, spin-polarised): 14 s on 4 vCPUs (Intel Xeon).", "Our DFT code, r²SCAN+SOC single point with density of states (5 atoms, 256 k-points, 2,048-point k-mesh for the density of states): 21 s on 16 vCPUs (Intel Xeon).", "Together these used 29 vCPU-minutes."]}}